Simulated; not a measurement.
{"formula": "CaNiAl3", "space_group": "I4mm", "property": "Bader charges", "method": {"name": "r²SCAN, with Bader's analysis of the density", "program": "our DFT code", "known_error": "In our tests on over 100 crystals, our DFT code's and VASP's mean charges of an element differed by 0.01 e in the median, and by about 0.3 e at most, in perchlorates, where our DFT code's match a calculation with all the electrons."}, "notes": ["Sites are numbered by element in the order of the structure's list, and are given only where an element's atoms differ by 0.05 e or more.", "A Bader charge is not an oxidation state: in a salt it's usually smaller, and in an alloy it also counts how the atoms share the space.", "Our own script averages the atoms' charges, and gives any maximum of the density on a bond between two like atoms of a non-metal or metalloid to those atoms.", "Electrons between the atoms, as in an electride, count as an atom's unless the density has a maximum there."], "values": {"mean_charges_e": {"Ca": 1.36, "Ni": -2.72, "Al": 0.45}, "charges_of_unlike_sites_e": {"Al1": -0.33, "Al2": 0.85}, "mean_basin_volumes_Å3": {"Ca": 13.9, "Ni": 28.7, "Al": 16.5}}, "structure": {"cell": {"a": 4.164, "c": 10.623}, "sites": [["Ca", "2a", 0, 0, 0], ["Ni", "2a", 0, 0, 0.3747], ["Al", "2a", 0, 0, 0.5964], ["Al", "4b", 0, 0.5, 0.2618]], "relaxed_in": "r²SCAN", "starting_structure": "a calculated one from the Alexandria database"}, "ground_state": {"method": "r²SCAN", "program": "our DFT code", "energy_above_hull_meV_per_atom": 106, "magnetic_order": "none"}, "notes_on_the_results": {"notes": ["The remaining notes are on the crystal's structure and ground state.", "Another structure of this formula, one from Alexandria in space group Pnma, lies 89 meV per atom below the crystal."]}, "run_times": {"this_property": ["Our DFT code, r²SCAN single point with Bader charges (5 atoms, 972 k-points): 19 s on 4 vCPUs (Intel Xeon)."]}}